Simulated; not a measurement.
{"formula": "Co3Si", "space_group": "Cmcm", "property": "magnetic moments under pressure", "method": {"name": "r²SCAN, from cells of slightly less and more volume with the shape and atoms relaxed, at 0 K", "program": "dft", "known_error": "In our tests of r²SCAN on three strongly magnetic metals, the net moment's fall with pressure was within 12% of the measured one in two of them, but three times too small in YFe₂, and in 29 crystals whose d ln m/d ln V was 1 or more, another meta-GGA found no magnetic order in half, and typically differed by a factor of two in the rest."}, "notes": ["The remaining notes are on the crystal's structure and ground state.", "r²SCAN puts the magnetic metals Cr, Fe and Co too low in energy beside many of their compounds, so one that has been made can seem unstable, most of all where that element is among its competing phases.", "r²SCAN can give a metal moments that are too large, or that the real one lacks, and can choose the wrong order."], "structure": {"cell": {"a": 6.191, "b": 7.361, "c": 3.684}, "sites": [["Co", "4c", 0, 0.1014, 0.25], ["Co", "8g", 0.2186, 0.38, 0.25], ["Si", "4c", 0, 0.6605, 0.25]], "relaxed_in": "r²SCAN", "starting_structure": "a calculated one from the Open Quantum Materials Database"}, "values": {"log_moment_slope_with_log_volume": 1.54, "hydrostatic_bulk_modulus_GPa": 226}, "ground_state": {"method": "r²SCAN", "program": "dft", "energy_above_hull_meV_per_atom": 11, "magnetic_order": "ferromagnetic"}, "notes_on_the_results": {"notes": ["With 2% less and more volume (steps of 0.02 in ln V), and the shape and atoms relaxed, in the same magnetic order, the pressure changes by +4.81 and −4.22 GPa, which is a bulk modulus of 226 GPa. Each 1% of volume changes a by 0.18%, b by 0.44% and c by 0.38%.", "The integral of the spin density's size, which is 1.05 μB per atom, changes by −2.79% when squeezed and by +3.36% when stretched, so d ln m/d ln V is 1.54. The net moment changes by −0.090 and +0.114 μB per formula unit.", "The remaining notes are on the crystal's structure and ground state.", "The crystal lies 11 meV per atom above another structure of this formula, one built by analogy with a form of Fe₃Si, in space group Fm-3m."]}, "run_times": {"this_property": ["r²SCAN relaxation in a fixed cell, 8 runs (8 atoms, 1,000 k-points, spin-polarised): from 16 s to 46 s (both of those: 3 steps) on 16 vCPUs, summing to 4.3 min."]}}